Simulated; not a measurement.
{"formula": "La8SiTe4S3", "space_group": "R-3m", "property": "band gap", "method": {"name": "HSE06, without phonons or spin–orbit coupling, but for the values that name the coupling", "program": "dft", "known_error": "In our tests HSE06 closed several narrow gaps, of up to 0.3 eV, and an optical one of 0.75 eV. A zero can also be false where the real crystal has a lower symmetry."}, "notes": ["The calculation keeps the crystal's symmetry, so it could miss a gap that needs orbitals or charges to order, or atoms to pair."], "values": {"band_gap_eV": 0.0, "band_gap_with_spin_orbit_eV": 0.0}, "structure": {"cell": {"a": 8.665, "c": 22.175}, "sites": [["La", "6c", 0, 0, 0.2622], ["La", "18h", 0.1666, 0.8334, 0.5946], ["Si", "3a", 0, 0, 0], ["Te", "3b", 0, 0, 0.5], ["Te", "9d", 0.5, 0, 0.5], ["S", "9e", 0.5, 0, 0]], "relaxed_in": "r²SCAN+rVV10", "starting_structure": "a calculated one from the Alexandria database"}, "ground_state": {"method": "r²SCAN+rVV10", "program": "dft", "energy_above_hull_meV_per_atom": 13, "band_gap_eV": 0.0, "band_gap_with_spin_orbit_eV": 0.0, "magnetic_order": "none"}, "notes_on_the_results": {"notes": ["When HSE06 is made self-consistent with spin–orbit coupling, there is still no gap."]}, "run_times": {"this_property": ["HSE06 single point with band energies (16 atoms, 50 k-points, bands at 6 k-points): 70 s on 16 vCPUs (AMD EPYC).", "r²SCAN+SOC single point with band energies (16 atoms, 4×4×4 k-mesh, with a search for the band edges over many further k-points): 28 s on 16 vCPUs (AMD EPYC).", "HSE06+SOC single point with band energies (16 atoms, 50 k-points, bands at 3 k-points): 11 min on 16 vCPUs (AMD EPYC).", "r²SCAN single point (16 atoms, 25 k-points): 12 s on 4 vCPUs (AMD EPYC).", "r²SCAN single point (16 atoms, 6×6×6 k-mesh): 7 s on 16 vCPUs (AMD EPYC).", "r²SCAN single point with band energies (16 atoms, 98 k-points, bands at 65 k-points): 24 s on 16 vCPUs (AMD EPYC).", "Together these used 3.5 vCPU-hours."]}}